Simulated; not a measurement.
{"formula": "BaCaTc2O8", "space_group": "P-3m1", "property": "Bader charges", "method": {"name": "r²SCAN, with Bader's analysis of the density", "program": "our DFT code", "known_error": "In our tests on over 100 crystals, our DFT code's and VASP's mean charges of an element differed by 0.01 e in the median, and by about 0.3 e at most, in perchlorates, where our DFT code's match a calculation with all the electrons."}, "notes": ["Sites are numbered by element in the order of the structure's list, and are given only where an element's atoms differ by 0.05 e or more.", "A Bader charge is not an oxidation state: in a salt it's usually smaller, and in an alloy it also counts how the atoms share the space.", "Our own script averages the atoms' charges, and gives any maximum of the density on a bond between two like atoms of a non-metal or metalloid to those atoms.", "The remaining notes are on the crystal's structure and ground state.", "r²SCAN can choose the wrong magnetic order, or give one to a crystal that really has none."], "caution": "The crystal's structure or ground state is in some doubt; see the notes after the results.", "values": {"mean_charges_e": {"Ba": 1.69, "Ca": 1.66, "Tc": 2.39, "O": -1.02}, "charges_of_unlike_sites_e": {"O1": -0.94, "O2": -1.04}, "mean_basin_volumes_Å3": {"Ba": 24.9, "Ca": 12.3, "Tc": 12.3, "O": 18.5}}, "structure": {"cell": {"a": 5.849, "c": 7.574}, "sites": [["Ba", "1a", 0, 0, 0], ["Ca", "1b", 0, 0, 0.5], ["Tc", "2d", "1/3", "2/3", 0.2211], ["O", "2d", "1/3", "2/3", 0.9903], ["O", "6i", 0.1673, 0.8327, 0.2913]], "relaxed_in": "r²SCAN", "starting_structure": "a calculated one from the Alexandria database"}, "ground_state": {"method": "r²SCAN", "program": "our DFT code", "energy_above_hull_meV_per_atom": 81, "magnetic_order": "antiferromagnetic", "kind_of_order_is_decided_in_this_method": false}, "notes_on_the_results": {"notes": ["The basins leave out 6% of the cell, where the density is under 0.001 electrons per bohr³.", "The remaining notes are on the crystal's structure and ground state.", "A distortion to a lower symmetry strains the crystal by up to 2.3% and shifts atoms by up to 0.08 Å, which is averaged out in the structure that is given.", "Without a U, the gap in r²SCAN of a compound with moments on an open d shell can be several times too narrow."]}, "run_times": {"this_property": ["Our DFT code, r²SCAN single point with Bader charges (24 atoms, 144 k-points, spin-polarised): 2.1 min on 16 vCPUs (Intel Xeon)."]}}